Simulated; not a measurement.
{"formula": "K5LiO2S", "space_group": "P4/mmm", "property": "relaxed structure and formation energy", "method": {"name": "r²SCAN+rVV10", "program": "dft"}, "notes": ["A learned potential took the relaxation's first steps, and DFT finished it. No distortion of lower symmetry was looked for, except any that an order of spins or orbitals brings, so the crystal may be unstable against one.", "The hull is built from a list of measured and predicted phases of these elements, in the same method. Most of those were relaxed by a learned potential and then loosely by DFT, which in a few left the potential's cell as it was.", "A label such as K1 counts that element's sites, in the structure's order.", "The formation energy is relative to bcc K, bcc Li, O₂ molecules and orthorhombic S₈.", "Our list of phases has no other structure of this formula, so none was compared.", "The gap in r²SCAN+rVV10 is typically 20 to 30% too narrow, by our tests."], "values": {"formation_energy_eV_per_atom": -1.326, "energy_above_hull_meV_per_atom": 39, "cohesive_energy_eV_per_atom": 2.99, "band_gap_eV": 1.51, "gap_is_direct": false, "least_direct_gap_eV": 1.52, "density_g_per_cm3": 1.9, "volume_Å3_per_atom": 25.84, "magnetic_order": "none", "dimensions_of_bonding": 3, "is_polar": false, "nearest_neighbours_Å": {"Li–O": 1.76, "K–O": 2.61, "K–S": 3.33}, "neighbours": {"K1": "2 O at 2.70 Å (180° apart), 8 K at 3.33 Å and 4 S at 3.61 Å [KO₂S₄ octahedron]", "K2": "2 O at 2.61 Å (156° apart), 2 K at 3.33 Å and 2 S at 3.33 Å [KO₂S₂, with angles of 98, 100 and 156°]", "Li": "2 O at 1.76 Å (180° apart)", "O": "1 Li at 1.76 Å and 5 K (4 at 2.61 and 1 at 2.70 Å) [OLiK₅ octahedron, angles 78 to 102°]", "S": "12 K (8 at 3.33 and 4 at 3.61 Å) [SK₁₂ cuboctahedron]"}, "shortest_distances_of_other_pairs_Å": {"K–Li": 3.45}, "lowest_mixture_of_other_formulas": [{"formula": "K2O", "space_group": "Fm-3m", "share_of_atoms": 0.5, "formation_energy_eV_per_atom": -1.214, "structure_is_from": "the Materials Project"}, {"formula": "K2S", "space_group": "Fm-3m", "share_of_atoms": 0.333, "formation_energy_eV_per_atom": -1.27, "structure_is_from": "the Materials Project"}, {"formula": "Li2O", "space_group": "Fm-3m", "share_of_atoms": 0.167, "formation_energy_eV_per_atom": -2.005, "structure_is_from": "the Materials Project"}], "energy_above_that_mixture_meV_per_atom": 39}, "structure": {"cell": {"a": 5.103, "c": 8.929}, "sites": [["K", "1a", 0, 0, 0], ["K", "4i", 0, 0.5, 0.2403], ["Li", "1b", 0, 0, 0.5], ["O", "2g", 0, 0, 0.3024], ["S", "1c", 0.5, 0.5, 0]], "relaxed_in": "r²SCAN+rVV10", "before_relaxation": {"source": "a calculated one, made by putting other elements into a structure from the Materials Project or the Crystallography Open Database and relaxing it with the learned potential PET-OMat", "space_group": "P4/mmm", "cell": {"a": 5.179, "c": 9.098}, "sites": [["K", "1a", 0, 0, 0], ["K", "4i", 0, 0.5, 0.2423], ["Li", "1b", 0, 0, 0.5], ["O", "2g", 0, 0, 0.304], ["S", "1c", 0.5, 0.5, 0]]}}, "notes_on_the_results": {"notes": ["No moments survive from a start with parallel spins.", "The band gap is indirect, from Z to Γ. The least direct gap lies at Γ."], "on_the_method": {"known_error": "On compounds with a large volume per atom in our tests, it missed measured formation enthalpies by 0.06 eV per atom and volumes by 1.7% on average. Its competing phases and elements may have used any of our builds. Put on one zero, their energies agreed within 0.13 meV per atom in nine of ten, but about one magnetic run in fifty ended in another state."}}, "run_times": {"relaxation_and_ground_state": ["The learned potential PET-MAD, first guess at the structure, which DFT may not use (9 atoms): 12 s on 4 vCPUs (AMD EPYC).", "r²SCAN+rVV10 single point, 2 runs (9 atoms): 13 s (150 k-points) and 14 s (75 k-points, spin-polarised) on 4 vCPUs (Intel Xeon).", "r²SCAN+rVV10 relaxation (9 atoms, 75 k-points, 5 steps): 17 s on 4 vCPUs (Intel Xeon).", "r²SCAN+rVV10 single point with band energies, 2 runs (9 atoms, 75 k-points): 10 s (bands at 12 k-points) and 19 s (bands at 46 k-points) on 4 vCPUs (Intel Xeon).", "Together these used 5.7 vCPU-minutes."]}}